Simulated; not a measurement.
{"formula": "Sc3Zr2Fe2", "space_group": "C2/m", "property": "magnetic moments under pressure", "method": {"name": "r²SCAN, from cells of slightly less and more volume with the shape and atoms relaxed, at 0 K", "program": "dft", "known_error": "In our tests of r²SCAN on three strongly magnetic metals, the net moment's fall with pressure was within 12% of the measured one in two of them, but three times too small in YFe₂, and in 29 crystals whose d ln m/d ln V was 1 or more, another meta-GGA found no magnetic order in half, and typically differed by a factor of two in the rest."}, "notes": ["The remaining notes are on the crystal's structure and ground state.", "r²SCAN puts the magnetic metals Cr, Fe and Co too low in energy beside many of their compounds, so one that has been made can seem unstable, most of all where that element is among its competing phases.", "r²SCAN can give a metal moments that are too large, or that the real one lacks, and can choose the wrong order."], "values": {"log_moment_slope_with_log_volume": 1.91, "hydrostatic_bulk_modulus_GPa": 72.0}, "structure": {"cell": {"a": 11.319, "b": 3.461, "c": 7.83, "beta": 113.77}, "sites": [["Sc", "2a", 0, 0, 0], ["Sc", "4i", 0.1195, 0, 0.4374], ["Zr", "4i", 0.3421, 0, 0.1845], ["Fe", "4i", 0.3205, 0, 0.7928]], "relaxed_in": "r²SCAN", "starting_structure": "a calculated one from the Alexandria database"}, "ground_state": {"method": "r²SCAN", "program": "dft", "energy_above_hull_meV_per_atom": 148, "magnetic_order": "antiferromagnetic"}, "notes_on_the_results": {"notes": ["With 2% less and more volume (steps of 0.02 in ln V), and the shape and atoms relaxed, in the same magnetic order, the pressure changes by +1.49 and −1.39 GPa, which is a bulk modulus of 72.0 GPa. Each 1% of volume changes a by 0.37%, b by 0.38% and c by 0.22%, and the angles too.", "The integral of the spin density's size, which is 0.93 μB per atom, changes by −4.00% when squeezed and by +3.64% when stretched, so d ln m/d ln V is 1.91."]}, "run_times": {"this_property": ["r²SCAN relaxation in a fixed cell, 9 runs (7 atoms, 735 k-points, spin-polarised): from 82 s (2 steps) to 3.1 min (4 steps) on 16 vCPUs (Intel Xeon), summing to 23 min."]}}